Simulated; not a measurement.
{"formula": "La2ZnTi3O10", "space_group": "I-4m2", "property": "spin–orbit splittings at the band edges", "method": {"name": "r²SCAN with spin–orbit coupling", "program": "dft", "known_error": "In our tests on 11 semiconductors with no atom heavier than tellurium, r²SCAN's split-off energies were typically 5% under the measured ones (in Carrier and Wei, arXiv:cond-mat/0403409), while its gaps are usually too narrow, and its spin splittings have had only one test against measurement (Sakano et al., arXiv:1205.3005)."}, "notes": ["The bands, and so the gap, were made self-consistent with spin–orbit coupling, with no atom moved.", "Coordinates of k are in the reciprocal axes of the conventional cell.", "The remaining notes are on the crystal's structure and ground state.", "The gap in r²SCAN is typically 20 to 30% too narrow, by our tests."], "structure": {"cell": {"a": 3.822, "c": 26.933}, "sites": [["La", "4e", 0, 0, 0.4196], ["Zn", "2c", 0, 0.5, 0.25], ["Ti", "2a", 0, 0, 0], ["Ti", "4e", 0, 0, 0.1574], ["O", "4e", 0, 0, 0.0719], ["O", "4e", 0, 0, 0.2236], ["O", "4f", 0, 0.5, 0.0008], ["O", "4f", 0, 0.5, 0.1435], ["O", "4f", 0, 0.5, 0.6401]], "relaxed_in": "r²SCAN", "starting_structure": "a calculated one from the Materials Project"}, "values": {"r²SCAN_gap_without_the_coupling_eV": 2.59, "r²SCAN_gap_with_the_coupling_eV": 2.59, "valence_top_at": "near k = (0.5, 0.5, 0.08)", "conduction_bottom_at": "near k = (0, 0, 0.08)", "valence_spin_splitting_meV": 0, "valence_spin_splitting_coefficient_α_eV_Å": "under 0.05", "conduction_spin_splitting_meV": 0, "conduction_spin_splitting_coefficient_α_eV_Å": "under 0.05"}, "ground_state": {"method": "r²SCAN", "program": "dft", "energy_above_hull_meV_per_atom": 45, "magnetic_order": "none"}, "notes_on_the_results": {"notes": ["Without the coupling, the conduction edge at Γ has three levels within 242 meV. With it, the second pair of levels there lies 239 meV higher than the first, and the third 244 meV higher. The closest fit to one threefold level has a split-off energy of 1.7 meV. That doesn't count as a value, since they may be unrelated f levels of La.", "Without the coupling, the valence edge isn't a threefold level that lies clear of the other bands, so it gets no split-off energy.", "Spins at the valence edge: the band's two branches lie within 1 meV of each other. Near the zone-boundary point k = (0.5, 0.5, 0) they have no splitting that is linear in k, or one with a coefficient under 0.05 eV Å. The fit gives about 0.023, which is too small to be resolved here.", "Spins at the conduction edge: the band's two branches lie within 1 meV of each other. Near Γ they have no splitting that is linear in k, or one with a coefficient under 0.05 eV Å."]}, "run_times": {"this_property": ["r²SCAN+SOC single point with band energies (16 atoms, 49 k-points, with a search for the band edges over many further k-points): 49 s on 16 vCPUs (AMD EPYC)."]}}